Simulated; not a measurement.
{"series": "Loss of Et from MH2Et as a radical, in the gas", "what_changes": "the central atom, M", "about": "These values are gathered from the members' own records, and the series may have further members that aren't given here. A pair of members is compared in the methods that have both. The methods disagree on it if two put it in opposite orders, each by more than any stated margin, and it's otherwise too close to tell if one is within that margin. Signs are counted likewise. A percentage is null where the mean size is within the margin. Agreement between methods doesn't show that they're right.", "quantities": [{"quantity": "the reaction's enthalpy at 298 K, in kJ/mol", "methods_and_checks": ["Single points, in Gaussian bases, on PBE0-D3(BJ) structures, with shared vibrational and spin–orbit terms. CCSD(T) is in a triple-zeta basis, with MP2's correction to quadruple zeta. A member may never have been made. The check that follows covers only the members that are marked as within it. On 36 measured main-group bond enthalpies (nearly all to H, halogens or alkyls, and none of them to Ga or In), ωB97M-V is off by a mean of 10 kJ/mol (3.1%), and passes the marks that were set beforehand."], "members": [{"member": "BH2Et", "ωB97M-V": 433.9, "PBE0-D3(BJ)": 417.3, "r²SCAN-D4": 396.8, "ωB97M(2)": 431.3, "CCSD(T)": 421.9}, {"member": "AlH2Et", "ωB97M-V": 327.7, "PBE0-D3(BJ)": 303.3, "r²SCAN-D4": 290.0, "ωB97M(2)": 325.3, "CCSD(T)": 318.7}, {"member": "GaH2Et", "ωB97M-V": 294.5, "PBE0-D3(BJ)": 284.2, "r²SCAN-D4": 270.1, "ωB97M(2)": 301.4, "CCSD(T)": 300.8}, {"member": "InH2Et", "ωB97M-V": 248.1, "PBE0-D3(BJ)": 235.2, "r²SCAN-D4": 218.3, "ωB97M(2)": 251.4, "CCSD(T)": 248.8}, {"member": "PH2Et", "note": "It's within the check.", "ωB97M-V": 295.2, "PBE0-D3(BJ)": 283.7, "r²SCAN-D4": 264.0, "ωB97M(2)": 298.0, "CCSD(T)": 288.4}, {"member": "AsH2Et", "note": "It's within the check.", "ωB97M-V": 251.2, "PBE0-D3(BJ)": 248.1, "r²SCAN-D4": 231.2, "ωB97M(2)": 261.4, "CCSD(T)": 254.8}, {"member": "SbH2Et", "note": "It's within the check.", "ωB97M-V": 222.8, "PBE0-D3(BJ)": 219.2, "r²SCAN-D4": 201.9, "ωB97M(2)": 231.6, "CCSD(T)": 226.8}, {"member": "BiH2Et", "ωB97M-V": 188.5, "PBE0-D3(BJ)": 186.6, "r²SCAN-D4": 170.1, "ωB97M(2)": 196.8, "CCSD(T)": 194.5}], "agreement": {"margin": 4.0, "all methods": {"on_each_member's_sign": {"agree": 8, "disagree": 0}, "on_each_pair's_order": {"agree": 26, "disagree": 0, "too_close_to_tell": 2}}, "PBE0-D3(BJ) against ωB97M-V": {"on_each_member's_sign": {"agree": 8, "disagree": 0}, "on_each_pair's_order": {"agree": 26, "disagree": 0, "too_close_to_tell": 2}, "mean_difference": -10.5, "mean_absolute_difference_as_percent_of_the_mean_size": 3.7, "mean_absolute_difference_in_changes_between_members_as_percent_of_their_mean_size": 10.5}, "r²SCAN-D4 against ωB97M-V": {"on_each_member's_sign": {"agree": 8, "disagree": 0}, "on_each_pair's_order": {"agree": 26, "disagree": 0, "too_close_to_tell": 2}, "mean_difference": -27.4, "mean_absolute_difference_as_percent_of_the_mean_size": 9.7, "mean_absolute_difference_in_changes_between_members_as_percent_of_their_mean_size": 10.6}, "ωB97M(2) against ωB97M-V": {"on_each_member's_sign": {"agree": 8, "disagree": 0}, "on_each_pair's_order": {"agree": 26, "disagree": 0, "too_close_to_tell": 2}, "mean_difference": 4.41, "mean_absolute_difference_as_percent_of_the_mean_size": 2.0, "mean_absolute_difference_in_changes_between_members_as_percent_of_their_mean_size": 6.8}, "CCSD(T) against ωB97M-V": {"on_each_member's_sign": {"agree": 8, "disagree": 0}, "on_each_pair's_order": {"agree": 26, "disagree": 0, "too_close_to_tell": 2}, "mean_difference": -0.9, "mean_absolute_difference_as_percent_of_the_mean_size": 2.1, "mean_absolute_difference_in_changes_between_members_as_percent_of_their_mean_size": 9.8}}}, {"quantity": "the length of the bond that breaks, in Å", "methods_and_checks": ["Relaxed in PBE0-D3(BJ), in the DFT code. On 33 measured gas-phase bond lengths, PBE0-D3(BJ) is off by a mean of 0.009 Å (0.5%), and passes the marks that were set beforehand."], "members": [{"member": "BH2Et", "PBE0-D3(BJ)": 1.548}, {"member": "AlH2Et", "PBE0-D3(BJ)": 1.957}, {"member": "GaH2Et", "PBE0-D3(BJ)": 1.962}, {"member": "InH2Et", "PBE0-D3(BJ)": 2.166}, {"member": "PH2Et", "PBE0-D3(BJ)": 1.852}, {"member": "AsH2Et", "PBE0-D3(BJ)": 1.975}, {"member": "SbH2Et", "PBE0-D3(BJ)": 2.169}, {"member": "BiH2Et", "PBE0-D3(BJ)": 2.263}]}]}